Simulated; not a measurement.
{"formula": "MgVO(PO4)", "space_group": "P-1", "property": "relaxed structure and formation energy", "method": {"name": "r²SCAN+U (U = 1 eV on V)", "program": "dft", "known_error": "On oxides and halides with a U in our tests, it missed measured formation enthalpies by 0.03 eV per atom and volumes by 1% on average. Its competing phases and elements may have used one too. Put on one zero, their energies agreed within 0.13 meV per atom in nine of ten, but about one magnetic run in fifty ended in another state."}, "notes": ["A learned potential took the relaxation's first steps, and DFT finished it. No distortion of lower symmetry was looked for, except any that an order of spins or orbitals brings, so the crystal may be unstable against one.", "The hull is built from a list of measured and predicted phases of these elements, in the same method. Most of those were relaxed by a learned potential and then loosely by DFT, which in a few left the potential's cell as it was.", "The energies of the metals with a U, and of O₂, F₂ and Cl₂, each have a shift that is fitted to measured formation enthalpies.", "A label such as V1 counts that element's sites, in the structure's order.", "The formation energy is relative to hcp Mg, V's fitted energy, black P (measured enthalpies usually start from red P or else from white P, which lies higher) and O₂'s fitted energy.", "Our list of phases has no other structure of this formula, so none was compared.", "The relaxed crystal is itself among the listed phases, one from the Materials Project.", "In our tests on oxides, the gap in r²SCAN with a U missed measured ones by 0.5 eV on average, and was about as often too wide as too narrow.", "r²SCAN+U can choose the wrong magnetic order, or give one to a crystal that really has none."], "caution": "Some of these results are doubtful; see the notes after them.", "values": {"formation_energy_eV_per_atom": -2.726, "energy_above_hull_meV_per_atom": 40, "band_gap_eV": 0.94, "gap_is_direct": false, "least_direct_gap_eV": 1.14, "density_g_per_cm3": 3.47, "volume_Å3_per_atom": 11.15, "magnetic_order": "ferromagnetic", "kind_of_order_is_decided_in_this_method": false, "net_moment_μB_per_formula_unit": 2.0, "dimensions_of_bonding": 3, "is_polar": false, "nearest_neighbours_Å": {"P–O": 1.53, "V–O": 1.88, "Mg–O": 1.92}, "neighbours": {"Mg": "6 O (5 at 1.92 to 2.14 and 1 at 2.53 Å)", "V1 and V2": "6 O at 1.88 to 2.16 Å [VO₆ octahedron, uneven bonds, angles 81 to 99°]", "P": "4 O (1 at 1.53, 1 at 1.54 and 2 at 1.55 Å)", "O1": "2 V at 1.88 and 1.89 Å and 1 Mg at 1.92 Å", "O2": "1 P at 1.55 Å, 2 Mg at 2.13 and 2.53 Å and 1 V at 2.16 Å", "O3, O4 and O5": "1 P at 1.53 to 1.55 Å, 1 Mg at 2.06 to 2.14 Å and 1 V at 2.05 to 2.14 Å"}, "shortest_distances_of_other_pairs_Å": {"Mg–P": 2.7, "Mg–V": 3.03, "Mg–Mg": 3.41, "V–V": 3.48}, "lowest_mixture_of_other_formulas": [{"formula": "Mg3(PO4)2", "space_group": "P2_1/c", "share_of_atoms": 0.406, "formation_energy_eV_per_atom": -2.946, "structure_is_from": "the Materials Project"}, {"formula": "Mg3V4(PO4)6", "space_group": "P-1", "share_of_atoms": 0.385, "formation_energy_eV_per_atom": -2.71, "structure_is_from": "the Materials Project"}, {"formula": "V2O3", "space_group": "C2/c", "share_of_atoms": 0.208, "formation_energy_eV_per_atom": -2.517, "structure_is_from": "the Materials Project"}], "energy_above_that_mixture_meV_per_atom": 40}, "structure": {"cell": {"a": 5.233, "b": 5.506, "c": 6.966, "alpha": 106.8, "beta": 107.02, "gamma": 97.64}, "sites": [["Mg", "2i", 0.2517, 0.6214, 0.2469], ["V", "1a", 0, 0, 0], ["V", "1b", 0, 0, 0.5], ["P", "2i", 0.3275, 0.6168, 0.7429], ["O", "2i", 0.1009, 0.9217, 0.2534], ["O", "2i", 0.1356, 0.6525, 0.8764], ["O", "2i", 0.242, 0.7294, 0.5633], ["O", "2i", 0.3259, 0.3239, 0.6506], ["O", "2i", 0.3678, 0.27, 0.1148]], "relaxed_in": "r²SCAN+U (U = 1 eV on V)", "before_relaxation": {"source": "a calculated one from the Materials Project", "space_group": "P-1", "cell": {"a": 5.289, "b": 5.582, "c": 7.115, "alpha": 107.03, "beta": 106.97, "gamma": 97.38}, "sites": [["Mg", "2i", 0.2514, 0.6192, 0.2537], ["V", "1a", 0, 0, 0], ["V", "1b", 0, 0, 0.5], ["P", "2i", 0.3275, 0.6181, 0.74], ["O", "2i", 0.0969, 0.9157, 0.2507], ["O", "2i", 0.1346, 0.6549, 0.8699], ["O", "2i", 0.2457, 0.7327, 0.564], ["O", "2i", 0.3252, 0.3261, 0.6464], ["O", "2i", 0.3687, 0.2723, 0.1203]]}}, "notes_on_the_results": {"notes": ["Through its 6 O, Mg shares edges with 1 Mg, 3 V and 1 P, and corners with 1 V and 3 P. Through its 6 O, V1 shares edges with 4 Mg, and corners with 2 V (V–O–V 135°) and 4 P. Through its 6 O, V2 shares edges with 2 Mg, and corners with 2 Mg, 2 V (V–O–V 135°) and 4 P. Through its 4 O, P shares an edge with 1 Mg, and corners with 3 Mg and 4 V.", "The magnetic order is undecided, since the lowest states are too close to rank with confidence.", "Occupations of the d shells' natural orbitals, out of 1 for each spin, with U = 1 eV on V: V1, majority 0.99, 0.98, 0.30, 0.18, 0.15 and minority 0.24, 0.14, 0.13, 0.08, 0.04; V2, majority 0.99, 0.98, 0.30, 0.18, 0.16 and minority 0.23, 0.15, 0.12, 0.08, 0.04.", "The electrons with a U may settle in several states, and this is the lowest that a search found in this cell.", "The band gap is indirect, from a point near k = (−0.5, 0.46, 0.35) to the zone-boundary point k = (0, 0.5, 0). Both edges of the gap belong to the majority spin. The least direct gap within one spin lies at a point near k = (0.18, 0.41, −0.13). Here k is in the reciprocal axes of the conventional cell."]}, "run_times": {"relaxation_and_ground_state": ["The learned potential PET-OMat, first guess at the structure, which DFT may not use (16 atoms): 11 s on 4 vCPUs (AMD EPYC).", "r²SCAN+U single point, 4 runs (16 atoms, spin-polarised): from 13 s (36 k-points, light settings) to 26 s (48 k-points) on 4 vCPUs (AMD EPYC), summing to 79 s.", "r²SCAN+U single point, 22 runs: from 7 s (16 atoms, 112 k-points, light settings) to 38 s (32 atoms, 120 k-points, spin-polarised) on 16 vCPUs (AMD EPYC), summing to 7.1 min.", "r²SCAN+U search for the lowest filling of the orbitals, 2 runs (16 atoms, 18 k-points, spin-polarised, light settings): 13 to 21 s each on 4 vCPUs (AMD EPYC).", "r²SCAN+U relaxation (16 atoms, 112 k-points, spin-polarised, 7 steps): 33 s on 16 vCPUs (AMD EPYC).", "r²SCAN+U single point with band energies, 3 runs (16 atoms, 240 k-points, spin-polarised): from 21 s (bands at 30 k-points) to 45 s (bands at 368 k-points) on 16 vCPUs (AMD EPYC), summing to 96 s.", "Together these used 2.6 vCPU-hours."]}}